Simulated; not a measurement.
{"formula": "La2Pd6SnB", "space_group": "R-3m", "property": "electric field gradients and quadrupole couplings", "method": {"name": "r²SCAN", "program": "our DFT code", "known_error": "In our tests on 74 crystals, 83 quadrupole couplings of various elements lay typically 10% from the measured ones, and within 25% four times in five, though small ones can be far off."}, "notes": ["The gradients are for atoms at rest. Vzz is the tensor's principal value of largest size. A coupling is the size of eQVzz/h, for the isotope's tabulated quadrupole moment Q (Stone, IAEA, INDC(NDS)-0833, 2021).", "Spin–orbit coupling is left out, which can move the gradients at and beside Sn. In our tests it moved some heavy elements' by next to nothing, and Bi's in Bi₂Se₃ by over half.", "The gradient at Pd is what is left of large parts that cancel. In our repeats of gradients over 0.3 × 10²¹ V/m² that passed our other checks, our DFT code's and VASP's sizes differed by over a quarter at 3 of 36 sites of Pd and 12 of 55 of Pt."], "caution": "Some of these results are doubtful; see the notes after them.", "structure": {"cell": {"a": 5.807, "c": 20.012}, "sites": [["La", "6c", 0, 0, 0.2674], ["Pd", "18h", 0.1637, 0.8363, 0.1072], ["Sn", "3a", 0, 0, 0], ["B", "3b", 0, 0, 0.5]], "relaxed_in": "r²SCAN", "starting_structure": "a calculated one from the Alexandria database"}, "values": {"sites": {"La": {"Vzz_1e21_V_per_m2": 2.91, "asymmetry": 0.0, "isotope": "139La", "quadrupole_coupling_size_MHz": 14.5, "highest_NQR_line_MHz": 3.1}, "Pd": {"Vzz_1e21_V_per_m2": 10.3, "asymmetry": 0.36, "isotope": "105Pd", "quadrupole_coupling_size_MHz": 165, "highest_NQR_line_MHz": 48.2}, "Sn": {"Vzz_1e21_V_per_m2": -10.3, "asymmetry": 0.0}, "B": {"Vzz_1e21_V_per_m2": -0.08, "asymmetry": 0.0, "Vzz_axis": "along c", "isotope": "11B", "quadrupole_coupling_size_MHz": 0.079, "highest_NQR_line_MHz": 0.04}}}, "ground_state": {"method": "r²SCAN", "program": "our DFT code", "energy_above_hull_meV_per_atom": 55, "magnetic_order": "none"}, "notes_on_the_results": {"notes": ["By Löwdin's projections, B's p orbital along the axis of Vzz holds 0.91 electrons, and the two across it 0.86 each on average. These counts move charge from anions to cations, so they compare only between sites with like neighbours, and to about 0.03 electron. In our tests an imbalance of under 0.2 electron followed the gradient poorly.", "At La, Pd and Sn, a coarser mesh of k-points may change the gradient by up to a quarter, or by 0.04 × 10²¹ V/m² where it is small."]}, "run_times": {"this_property": ["Our DFT code, r²SCAN single point with electric field gradients, 2 runs (10 atoms): 9 s (11×11×11 k-mesh) and 28 s (1,960 k-points) on 16 vCPUs.", "Our DFT code, r²SCAN single point (10 atoms, 675 k-points): 57 s on 4 vCPUs (Intel Xeon).", "Together these used 14 vCPU-minutes."]}}